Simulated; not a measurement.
{"formula": "Rb3PaNp2Se6", "space_group": "C2/m", "property": "plasma frequency and Fermi velocity", "method": {"name": "r²SCAN+rVV10", "program": "The DFT code and BoltzTraP2 26.3.1", "known_error": "In our tests on 28 metals, its plasma frequencies missed the measured ones by 13% in the median and were mostly too high, most of all in the magnets Fe and FeSn, at 1.7 and 2.6 times the measured."}, "notes": ["BoltzTraP2 interpolated the bands from 1162 irreducible k-points. The sums over the Fermi surface are at 300 K, without spin–orbit coupling. The plasma frequency is Drude's, unscreened. All electrons are taken to have one mean free path λ, which isn't calculated. Correlations that make electrons heavier are left out.", "In reality an actinide's 5f bands are much changed by spin–orbit coupling and by correlation, which are left out, so these figures are only a rough guide wherever those bands reach the Fermi level.", "These are the figures of the magnetic order that is given, and can change much with that order.", "The remaining notes are on the crystal's structure and ground state.", "Few compounds of Pa have been made, so a missing competing phase is likelier than usual.", "A partly filled 5f shell has several states in r²SCAN, and a calculation can end in one that is up to 0.1 eV per atom above the lowest, with another gap and another ranking of the magnetic orders.", "The ground state's moments on protactinium and neptunium are the spins alone, without the orbital moments that spin–orbit coupling brings. The real moments on protactinium and neptunium, and their order, may be quite different, or they may vanish.", "r²SCAN puts the filled 5f levels of protactinium and neptunium too high and the empty ones too low, which can close a gap, and then makes its magnetic order unreliable.", "r²SCAN+rVV10 can give a metal moments that are too large, or that the real one lacks, and can choose the wrong order."], "caution": "The crystal's structure or ground state is in some doubt; see the notes after the results.", "values": {"plasma_frequency_eV": 0.75, "rms_fermi_velocity_1e5_m_per_s": 1.18, "resistivity_times_mean_free_path_1e-16_ohm_m2": 127, "lowest_plasma_frequency_eV": 0.62, "highest_plasma_frequency_eV": 0.95, "resistivity_times_mean_free_path_along_best_axis_1e-16_ohm_m2": 87.0, "resistivity_times_mean_free_path_along_worst_axis_1e-16_ohm_m2": 196, "spin_polarisation_of_current_percent": 100}, "structure": {"cell": {"a": 7.435, "b": 12.851, "c": 8.307, "beta": 107.2}, "sites": [["Rb", "2a", 0, 0, 0], ["Rb", "4g", 0, 0.3321, 0], ["Pa", "2d", 0, 0.5, 0.5], ["Np", "4h", 0, 0.168, 0.5], ["Se", "4i", 0.2398, 0, 0.703], ["Se", "8j", 0.2331, 0.3361, 0.7034]], "relaxed_in": "r²SCAN+rVV10", "starting_structure": "a calculated one from the Alexandria database"}, "ground_state": {"method": "r²SCAN+rVV10", "program": "dft", "energy_above_hull_meV_per_atom": 13, "magnetic_order": "ferromagnetic", "kind_of_order_is_decided_in_this_method": false}, "notes_on_the_results": {"notes": ["The plasma frequency is 0.95 eV at 7° from the normal to the bc plane, 0.65 along b and 0.62 at 7° from c, with a root mean square of 0.75.", "The resistivity times λ is 87.0 × 10⁻¹⁶ Ω m² at 4° from the normal to the bc plane, 140 along b and 196 at 4° from c, with a harmonic mean of 127.", "The mean plasma frequency is 0.75 eV for the majority spin and 0.01 eV for the minority spin, which add in squares. In these sums the two spins have 0.49 and 0.00 states per eV and atom. With one relaxation time, the current's spin polarisation is 100%, in favour of the majority spin.", "The remaining notes are on the crystal's structure and ground state.", "The magnetic order is undecided, since the states that were compared may fill their orbitals differently."]}, "run_times": {"this_property": ["r²SCAN+rVV10 single point with band energies, 18 runs (12 atoms, 240 k-points, spin-polarised): from 6.5 min (bands at 63 k-points) to 27 min (bands at 581 k-points) on 16 vCPUs (Intel Xeon), summing to 5.0 h.", "BoltzTraP2, band interpolation and Boltzmann transport, 4 runs (12 atoms): from 3 s (9 bands, 63 irreducible k-points) to 8 s (10 bands, 1,162 irreducible k-points) on 4 vCPUs, summing to 21 s.", "Together these used 80 vCPU-hours."]}}